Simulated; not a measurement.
{"formula": "Sc2MgNbC", "space_group": "P4/mmm", "property": "electric field gradients and quadrupole couplings", "method": {"name": "r²SCAN", "program": "dft", "known_error": "In our tests on 74 crystals, 83 quadrupole couplings of various elements lay typically 10% from the measured ones, and within 25% four times in five, though small ones can be far off."}, "notes": ["The gradients are for atoms at rest. Vzz is the tensor's principal value of largest size. A coupling is the size of eQVzz/h, for the isotope's tabulated quadrupole moment Q (Stone, IAEA, INDC(NDS)-0833, 2021)."], "caution": "Some of these results are doubtful; see the notes after them.", "values": {"sites": {"Sc": {"Vzz_1e21_V_per_m2": -8.22, "asymmetry": 0.4, "isotope": "45Sc", "quadrupole_coupling_size_MHz": 43.7, "highest_NQR_line_MHz": 9.21}, "Mg": {"Vzz_1e21_V_per_m2": -0.09, "asymmetry": 0.0, "isotope": "25Mg", "quadrupole_coupling_size_MHz": 0.433, "highest_NQR_line_MHz": 0.13}, "Nb": {"Vzz_1e21_V_per_m2": -28.7, "asymmetry": 0.0, "Vzz_axis": "along c (towards a neighbouring C)", "isotope": "93Nb", "quadrupole_coupling_size_MHz": 222, "highest_NQR_line_MHz": 37.0}, "C": {"Vzz_1e21_V_per_m2": -1.23, "asymmetry": 0.0}}}, "structure": {"cell": {"a": 4.539, "c": 4.403}, "sites": [["Sc", "2e", 0, 0.5, 0.5], ["Mg", "1a", 0, 0, 0], ["Nb", "1c", 0.5, 0.5, 0], ["C", "1d", 0.5, 0.5, 0.5]], "relaxed_in": "r²SCAN", "starting_structure": "a calculated one from the Alexandria database"}, "ground_state": {"method": "r²SCAN", "program": "dft", "energy_above_hull_meV_per_atom": 93, "magnetic_order": "none"}, "notes_on_the_results": {"notes": ["By Löwdin's projections, Nb's d orbitals hold 4.46 electrons, and dxy + dx²−y² − (dxz + dyz)/2 − dz² is +0.13, with z along the axis of Vzz. These counts move charge from anions to cations, so they compare only between sites with like neighbours, and to about 0.03 electron. A positive imbalance makes Vzz more positive, but uneven p orbitals, which aren't counted, often outweigh it.", "At Sc, Mg and C, a coarser mesh of k-points may change the gradient by up to a quarter, or by 0.04 × 10²¹ V/m² where it is small."]}, "run_times": {"this_property": ["r²SCAN single point with electric field gradients, 2 runs (5 atoms): 21 s (1,960 k-points) and 58 s (4,212 k-points) on 4 vCPUs (Intel Xeon).", "r²SCAN single point (5 atoms, 972 k-points): 26 s on 4 vCPUs (Intel Xeon).", "Together these used 7.0 vCPU-minutes."]}}